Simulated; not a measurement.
{"step": "Al(CH3)2Cl* → Al(CH3)2* + Cl*", "face": "NiAl(110)", "about": "Part of a network of reactions for the thermal atomic layer deposition of NiAl on itself. The slab was cut from the crystal at rev-vdW-DF2's lattice (a = 2.881 Å), and is 6.2 Å thick, with its lowest 50% of atoms held and Al and Ni outermost. In rev-vdW-DF2 it had the lowest surface energy of 8 endings of 5 low-index faces that aren't polar, each in its smallest cell, at chemical potentials midway between those of the film's equilibria with its two neighbouring solids. In rev-vdW-DF2's tests of this slab with Cl, CO and an adatom, a finer k-mesh than the energies' moved an energy of adsorption by up to 0.02 eV (1.2%), a wider cell (where the site was the same) by 0.01 eV (1.1%), and more held layers by 0.04 eV (2.9%), where the percentages are of those energies' mean size.", "method": "Plane-wave PAW DFT in our DFT code. rev-vdW-DF2 made the structures and vibrations, from starts that learned potentials proposed, and r²SCAN+rVV10, optB88-vdW and RPBE are single points on those structures. optB88-vdW is close kin to rev-vdW-DF2, so their agreement shows little, and RPBE has no dispersion, so it binds large fragments too weakly. A star marks what is adsorbed. Each fragment is alone in its cell on a clean face, where a film that grows is crowded and rough. Energies are electronic, with no zero-point energy unless they say so. The slab is Al32Ni32, with its lowest 32 atoms held, in a cell of 0.94 nm² by 25 Å, with a dipole correction. Its k-mesh is 2×2 shifted for structures and 3×3 for energies, which are extrapolated from a Gaussian smearing of 0.2 eV. Each energy had a search for lower electronic states. rev-vdW-DF2's also tested for a magnet, and the other methods have spin only where it found one. Wavenumbers are with the slab held still, so by the reduced mass the stretch of a bond to one of its atoms is too low, by up to about half where that atom is much the lighter. Reactants and products are each at their lowest found, and apart, from runs that aren't among those timed here. For a metal complex that any cycle doses, a whole silane, H2, O2, O3 and N2O, that is only among the forms in which it lands from the gas. Free molecules and solids were relaxed in rev-vdW-DF2 too, in cells and meshes of their own, and each method has one cutoff for them and the slab. Atoms count as bonded within 1.22 times the sum of their covalent radii plus 0.1 Å, and hollows of different stacking aren't told apart.", "search": "The learned potential PET-MAD began 18 scans and 40 guesses with the bonds half made, and refined the lowest, which it also tried at 24 other places. Another learned potential climbed from 32 copies of the lowest tops. DFT tried 3 of the lowest paths, and a lower one may exist. Moves between sites and conformers are taken to be faster than the step. One calculator jumped between all these structures, which is the likely cause of any warning on its trajectory's energy.", "known_errors": ["Against 15 barriers of small molecules on Ru, Rh, Ir and NiAl, derived from measurements (three are those of functionals that match molecular beams, one of them RPBE), the mean absolute error was 0.41 eV (46% of the mean size) in rev-vdW-DF2, 0.50 (55%) in r²SCAN+rVV10, 0.35 (39%) in optB88-vdW and 0.16 (18%) in RPBE. On average rev-vdW-DF2 put the 7 from the gas 0.56 eV (77%) too low, the 5 splittings on the surface 0.29 eV (31%) too low and the 3 recombinations 0.28 eV (22%) too high. In rev-vdW-DF2, 29 differences between them of over 0.2 eV (0.87 on average) were 58% off, and 86% had the right sign. So rev-vdW-DF2 missed our pass mark (0.2 eV and 25%, with differences under 50% off and 85% right in sign). RPBE met it. Trends between faces are barely tested. No measured case had a halogen, a precursor or a large ligand, or was on Mo or a silicide.", "In all 26 whole reactions that were checked against tabulated enthalpies (of metal halides, carbonyls and RuO₄), all four methods put the way from the gaseous precursor to the film too far uphill, by a mean 1.6 to 1.9 eV a molecule (47% to 57% of the mean size). Their spread doesn't show this error, and how it's shared among the steps is unknown.", "A random 162 steps were searched again on PET-MAD alone, about three times as hard and from another seed. In rev-vdW-DF2 its top was over 0.1 eV lower (about 14% of a typical barrier) in 24, and that much higher in 11. Only 10 of the lower ones were converged saddles that lead to the products, and those were at most 0.5 eV lower.", "As a test of the program alone, VASP made r²SCAN+rVV10 single points on the same structures for 1099 steps of smaller fragments without spin. Its barriers differed from our DFT code's by a mean 0.004 eV (0.6% of their mean size), and by at most 0.03."], "outcome": "The top is a saddle that was converged on DFT's forces, with a negative curvature along its mode. DFT relaxations from its two sides gave the structures before and after it. Those could stop at 0.05 eV/Å, so either may be a shelf and no true minimum.", "top_above_the_reactants_eV": {"rev-vdW-DF2": 0.21, "r²SCAN+rVV10": 0.13, "optB88-vdW": 0.27, "RPBE": 0.31, "range": "0.18 eV, 78% of their mean size (0.14 eV without RPBE)"}, "top_above_the_free_molecule_eV": {"rev-vdW-DF2": -0.95, "r²SCAN+rVV10": -1.15, "optB88-vdW": -0.95, "RPBE": 0.05, "range": "1.20 eV, 155% of their mean size (0.20 eV without RPBE)", "signs": "differ, but only by RPBE's"}, "reaction_energy_eV": {"rev-vdW-DF2": 0.18, "r²SCAN+rVV10": 0.05, "optB88-vdW": 0.27, "RPBE": 0.25, "range": "0.22 eV, 117% of their mean size (0.22 eV without RPBE)", "signs": "agree"}, "rates": {"about": "By transition-state theory, at kT/h over the highest in free energy of the top and the two sides, with no tunnelling, diffusion or count of equivalent paths. Where two fragments meet, a constant is per site, and is to be multiplied by both coverages. The adsorbate's atoms vibrate harmonically on a rigid slab, with imaginary modes and those under 50 cm⁻¹ raised to that, which understates the entropy of what is loosely bound.", "°C": [200, 300, 400], "forward": {"rev-vdW-DF2_zero_point_change_to_the_top_eV": -0.02, "rev-vdW-DF2_prefactor_over_the_top_at_300_°C_per_s": "8.1e+12", "log10_rate_constant_per_s": {"rev-vdW-DF2": [10.9, 11.3, 11.5], "r²SCAN+rVV10": [11.8, 12.0, 12.2], "optB88-vdW": [10.3, 10.8, 11.1], "RPBE": [9.8, 10.4, 10.8], "range": [2.0, 1.6, 1.4], "range_without_RPBE": [1.5, 1.2, 1.1]}}, "backward": {"rev-vdW-DF2_zero_point_change_to_the_top_eV": 0.0, "rev-vdW-DF2_prefactor_over_the_top_at_300_°C_per_s": "1.3e+12", "log10_rate_constant_per_s": {"rev-vdW-DF2": [11.8, 11.9, 11.9], "r²SCAN+rVV10": [11.3, 11.5, 11.6], "optB88-vdW": [12.1, 12.1, 12.1], "RPBE": [11.5, 11.6, 11.7], "range": [0.8, 0.6, 0.5], "range_without_RPBE": [0.8, 0.6, 0.5]}}, "from_the_gas": {"about": "Of an ideal gas that is trapped at every collision, and then either leaves or takes this step, on 15 sites a nm².", "collisions_per_site_and_s_at_10_Pa": [8400.0, 7600.0, 7000.0], "log10_chance_per_collision": {"rev-vdW-DF2": [0.0, 0.0, 0.0], "r²SCAN+rVV10": [0.0, 0.0, 0.0], "optB88-vdW": [0.0, 0.0, 0.0], "RPBE": [-5.5, -5.2, -5.0], "range": [5.5, 5.2, 5.0], "range_without_RPBE": [0.0, 0.0, 0.0]}}}, "in_rev-vdW-DF2": {"apart": {"Al(CH3)2Cl*": "Al to 1 Al and 1 Ni; Cl to 1 Al", "Al(CH3)2*": "Al to 2 Al and 2 Ni", "Cl*": "Cl to 1 Al and 2 Ni"}, "along_the_path": {"before": {"eV_against_the_top_on_the_structures_mesh": -0.06, "parting_Al1–Cl10_Å": 2.5, "bonded": "Al to 2 Al and 2 Ni; Cl to 1 Al and 1 Ni"}, "top": {"eV_against_the_top_on_the_structures_mesh": 0.0, "parting_Al1–Cl10_Å": 3.52, "bonded": "Al to 2 Al and 2 Ni; Cl to 1 Al and 1 Ni"}, "after": {"eV_against_the_top_on_the_structures_mesh": -0.02, "parting_Al1–Cl10_Å": 4.13, "bonded": "Al to 2 Al and 2 Ni; Cl to 1 Al and 1 Ni"}}, "at_the_top": {"bonds_to_the_slab_Å": {"Al1–Ni(s)": [2.47, 2.67], "Al1–Al(s)": [2.94, 2.95], "Cl10–Al(s)": [2.3], "Cl10–Ni(s)": [2.53]}, "own_bonds_Å": {"Al1–C2": 1.99, "Al1–C6": 1.99}, "bader_charge_e": -0.23, "bader_charges_e": {"Al1": 1.95, "C2": -0.72, "C6": -0.72, "Cl10": -0.73}, "work_function_eV": {"clean": 4.89, "with_it": 4.8}, "d_band_centre_of_the_bonded_atoms_when_clean_eV": -1.53, "largest_move_of_a_slab_atom_Å": 0.17, "wavenumbers_cm-1": "18 52 58 71 83 92 103 138 143 150 214 225 550 559 576 615 638 713 1166 1175 1378 1381 1388 1395 2907 2910 2980 2981 2990 2992", "structure_Å": "Al1 0.00 0.00 2.02; C2 1.29 -0.99 3.16; H3 1.70 -0.29 3.90; H4 0.73 -1.77 3.71; H5 2.14 -1.49 2.68; C6 -1.36 0.94 3.13; H7 -0.88 1.82 3.57; H8 -2.29 1.29 2.65; H9 -1.65 0.26 3.95; Cl10 -2.65 -2.31 1.92; Al(s) 1.56 -1.42 -0.02; Al(s) -1.85 1.03 -0.04; Ni(s) -0.86 -1.26 -0.16; Ni(s) 0.67 0.95 -0.15; Al(s) -3.53 -1.33 0.03; Ni(s) -2.66 -3.80 -0.12"}}, "doubts": ["Some of these results are doubtful; see the notes after them."], "notes_on_the_results": {"doubts": ["On a rigid slab the saddle has no imaginary mode, so its lowest one is left out of the rates."]}, "run_times": ["a search for a fragment's poses with the learned potential PET-MAD (74 atoms): 633 s on 16 vCPUs (AMD EPYC).", "a search for a step's saddles with the learned potential PET-MAD (74 atoms): 718 s on 16 vCPUs (AMD EPYC).", "rev-vdW-DF2 search for a saddle and its ends in our DFT code, with the learned potential PET-MAD choosing the steps (74 atoms): 1,643 s on 16 vCPUs (AMD EPYC).", "rev-vdW-DF2 relaxation of a slab in our DFT code (64 atoms): 23 s on 16 vCPUs (AMD EPYC).", "rev-vdW-DF2 single point on a slab in our DFT code, with a search for lower electronic states, 3 runs (64 to 74 atoms): 12 to 199 s each on 16 vCPUs (AMD EPYC).", "r²SCAN+rVV10 single point on a slab in our DFT code, with a search for lower electronic states, 2 runs (64 to 74 atoms): 68 to 132 s each on 16 vCPUs (AMD EPYC).", "optB88-vdW single point on a slab in our DFT code, with a search for lower electronic states, 2 runs (64 to 74 atoms): 25 to 38 s each on 16 vCPUs (AMD EPYC).", "RPBE single point on a slab in our DFT code, with a search for lower electronic states, 2 runs (64 to 74 atoms): 17 to 38 s each on 16 vCPUs (AMD EPYC).", "searches for saddles and their ends with a learned potential, and not DFT (74 atoms): 27 s on one shared H100.", "rev-vdW-DF2 force constants of an adsorbate by finite differences in our DFT code, 2 runs (74 atoms): 255 to 326 s each on 16 vCPUs (AMD EPYC)."]}